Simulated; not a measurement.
{"formula": "La3CoIn3Si2", "space_group": "P-62m", "property": "magnetic moments under pressure", "method": {"name": "r²SCAN, from cells of slightly less and more volume with the shape and atoms relaxed, at 0 K", "program": "dft", "known_error": "In our tests of r²SCAN on three strongly magnetic metals, the net moment's fall with pressure was within 12% of the measured one in two of them, but three times too small in YFe₂, and in 29 crystals whose d ln m/d ln V was 1 or more, another meta-GGA found no magnetic order in half, and typically differed by a factor of two in the rest."}, "notes": ["The remaining notes are on the crystal's structure and ground state.", "r²SCAN puts the magnetic metals Cr, Fe and Co too low in energy beside many of their compounds, so one that has been made can seem unstable, most of all where that element is among its competing phases.", "r²SCAN can give a metal moments that are too large, or that the real one lacks, and can choose the wrong order."], "values": {"log_moment_slope_with_log_volume": 1.9, "hydrostatic_bulk_modulus_GPa": 70.5}, "structure": {"cell": {"a": 7.482, "c": 4.451}, "sites": [["La", "3f", 0.4011, 0, 0], ["Co", "1a", 0, 0, 0], ["In", "3g", 0.7618, 0, 0.5], ["Si", "2d", "1/3", "2/3", 0.5]], "relaxed_in": "r²SCAN", "starting_structure": "a guess, made by putting other elements into a known structure and scaling its cell"}, "ground_state": {"method": "r²SCAN", "program": "dft", "energy_above_hull_meV_per_atom": 106, "magnetic_order": "antiferromagnetic"}, "notes_on_the_results": {"notes": ["With 2% less and more volume (steps of 0.02 in ln V), and the shape and atoms relaxed, in the same magnetic order, the pressure changes by +1.47 and −1.35 GPa, which is a bulk modulus of 70.5 GPa. Each 1% of volume changes a by 0.37% and c by 0.26%.", "The integral of the spin density's size, which is 0.23 μB per atom, changes by −3.97% when squeezed and by +3.62% when stretched, so d ln m/d ln V is 1.90."]}, "run_times": {"this_property": ["r²SCAN relaxation in a fixed cell, 5 runs (18 atoms, 294 k-points, spin-polarised): from 20 s (1 step) to 51 s (2 steps) on 16 vCPUs, summing to 2.9 min."]}}